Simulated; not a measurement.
{"formula": "Ti6MoZn5", "space_group": "Cmmm", "property": "relaxed structure and formation energy", "method": {"name": "r²SCAN", "program": "dft", "known_error": "On alloys and other crystals with few anions or none in our tests, it missed measured formation enthalpies by 0.05 eV per atom and volumes by 1.5% on average. Its competing phases and elements may have used any of our builds. Put on one zero, their energies agreed within 0.13 meV per atom in nine of ten, but about one magnetic run in fifty ended in another state."}, "notes": ["A learned potential took the relaxation's first steps, and DFT finished it. No distortion of lower symmetry was looked for, except any that an order of spins or orbitals brings, so the crystal may be unstable against one.", "The hull is built from a list of measured and predicted phases of these elements, in the same method. Most of those were relaxed by a learned potential and then loosely by DFT, which in a few left the potential's cell as it was.", "In our tests the cohesive energies of 22 transition metals missed by 0.4 eV per atom on average, and a compound carries its elements' errors in proportion.", "The states at the Fermi level are averaged over about 0.1 eV.", "A label such as Ti1 counts that element's sites, in the structure's order.", "The formation energy is relative to ω-Ti (lower in r²SCAN than its usual form), bcc Mo and hcp Zn.", "Our list of phases has no other structure of this formula, so none was compared."], "structure": {"cell": {"a": 4.45, "b": 13.294, "c": 6.232}, "sites": [["Ti", "4k", 0, 0, 0.2486], ["Ti", "8n", 0, 0.3349, 0.2464], ["Mo", "2b", 0.5, 0, 0], ["Zn", "2c", 0.5, 0, 0.5], ["Zn", "4i", 0, 0.1635, 0], ["Zn", "4j", 0, 0.1685, 0.5]], "relaxed_in": "r²SCAN", "before_relaxation": {"source": "a calculated one from the Alexandria database", "space_group": "Cmmm", "cell": {"a": 4.471, "b": 13.359, "c": 6.288}, "sites": [["Ti", "4k", 0, 0, 0.2481], ["Ti", "8n", 0, 0.3354, 0.2464], ["Mo", "2b", 0.5, 0, 0], ["Zn", "2c", 0.5, 0, 0.5], ["Zn", "4i", 0, 0.1646, 0], ["Zn", "4j", 0, 0.1687, 0.5]]}}, "values": {"formation_energy_eV_per_atom": -0.234, "energy_above_hull_meV_per_atom": 12, "cohesive_energy_eV_per_atom": 3.66, "band_gap_eV": 0.0, "states_at_fermi_level_per_eV_per_atom": 0.81, "unenhanced_sommerfeld_coefficient_mJ_per_K2_per_mol_of_atoms": 1.91, "density_g_per_cm3": 6.4, "volume_Å3_per_atom": 15.36, "magnetic_order": "none", "dimensions_of_bonding": 3, "is_polar": false, "nearest_neighbours_Å": {"Ti–Zn": 2.67, "Ti–Mo": 2.68}, "neighbours": {"Ti1": "6 Zn (2 at 2.67, 2 at 2.72 and 2 at 2.73 Å), 2 Mo at 2.71 Å and 6 Ti (1 at 3.10 and 5 at 3.13 Å)", "Ti2": "1 Mo at 2.68 Å, 7 Zn at 2.70 to 2.75 Å and 6 Ti at 3.07 to 3.17 Å", "Mo": "8 Ti (4 at 2.68 and 4 at 2.71 Å) and 6 Zn (4 at 3.11 and 2 at 3.12 Å)", "Zn1": "8 Ti (4 at 2.70 and 4 at 2.72 Å), 2 Mo at 3.12 Å and 4 Zn at 3.16 Å", "Zn2": "8 Ti (2 at 2.67, 4 at 2.70 and 2 at 2.75 Å), 2 Mo at 3.11 Å and 4 Zn (2 at 3.12 and 2 at 3.20 Å)", "Zn3": "8 Ti (2 at 2.72 and 6 at 2.73 Å) and 6 Zn (2 at 3.11, 2 at 3.12 and 2 at 3.16 Å)"}, "lowest_mixture_of_other_formulas": [{"formula": "TiZn", "space_group": "P4/mmm", "share_of_atoms": 0.667, "formation_energy_eV_per_atom": -0.263, "structure_is_by_analogy": true}, {"formula": "Ti2MoZn", "space_group": "P4/mmm", "share_of_atoms": 0.333, "formation_energy_eV_per_atom": -0.214, "structure_is_from": "OQMD"}], "energy_above_that_mixture_meV_per_atom": 12}, "notes_on_the_results": {"notes": ["The relaxed crystal is itself among the listed phases, one from Alexandria.", "No lower state came from starting with parallel or opposed spins. The first, coarse run had moments, which died in the relaxation."]}, "run_times": {"relaxation_and_ground_state": ["The learned potential PET-MAD, first guess at the structure, which DFT may not use (12 atoms): 14 s on 4 vCPUs (Intel Xeon).", "r²SCAN single point, 14 runs (12 atoms): from 12 s (192 k-points, light settings) to 43 s (200 k-points, spin-polarised, light settings) on 4 vCPUs (AMD EPYC), summing to 7.1 min.", "r²SCAN single point, 4 runs (spin-polarised, light settings): from 11 s to 22 s (both of those: 12 atoms, 200 k-points) on 16 vCPUs (AMD EPYC), summing to 71 s.", "r²SCAN relaxation, 2 runs (12 atoms, 192 k-points, spin-polarised, 5 steps): 28 to 31 s each on 16 vCPUs (AMD EPYC).", "r²SCAN single point with band energies (12 atoms, 270 k-points, bands at 214 k-points): 19 s on 16 vCPUs (AMD EPYC).", "Together these used 69 vCPU-minutes."]}}